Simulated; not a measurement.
{"formula": "Cu2AuZnAl", "space_group": "P2_1/m", "property": "electric field gradients and quadrupole couplings", "method": {"name": "r²SCAN", "program": "dft", "known_error": "These runs use's own PAW data, which differ from the ground state's."}, "notes": ["The gradients are for atoms at rest. Vzz is the tensor's principal value of largest size. A coupling is the size of eQVzz/h, for the isotope's tabulated quadrupole moment Q (Stone, IAEA, INDC(NDS)-0833, 2021). A site's number counts its element's sites in the structure's order.", "Spin–orbit coupling is left out, which can move the gradients at and beside Au. In our tests it moved some heavy elements' by next to nothing, and Bi's in Bi₂Se₃ by over half."], "values": {"sites": {"Cu1": {"Vzz_1e21_V_per_m2": -2.22, "asymmetry": 0.47, "isotope": "63Cu", "quadrupole_coupling_size_MHz": 11.8, "highest_NQR_line_MHz": 6.13}, "Cu2": {"Vzz_1e21_V_per_m2": 3.28, "asymmetry": 0.14, "isotope": "63Cu", "quadrupole_coupling_size_MHz": 17.4, "highest_NQR_line_MHz": 8.74}, "Au": {"Vzz_1e21_V_per_m2": 19.2, "asymmetry": 0.56, "Vzz_axis": "along b", "isotope": "197Au", "quadrupole_coupling_size_MHz": 255, "highest_NQR_line_MHz": 134}, "Zn": {"Vzz_1e21_V_per_m2": -5.06, "asymmetry": 0.32, "isotope": "67Zn", "quadrupole_coupling_size_MHz": 14.9, "highest_NQR_line_MHz": 4.39}, "Al": {"Vzz_1e21_V_per_m2": -1.62, "asymmetry": 0.59, "isotope": "27Al", "quadrupole_coupling_size_MHz": 5.73, "highest_NQR_line_MHz": 1.62}}}, "structure": {"cell": {"a": 6.36, "b": 3.761, "c": 6.485, "beta": 104.57}, "sites": [["Cu", "2e", 0.0069, 0.25, 0.1461], ["Cu", "2e", 0.9669, 0.25, 0.5968], ["Au", "2e", 0.6624, 0.25, 0.8129], ["Zn", "2e", 0.3275, 0.25, 0.4862], ["Al", "2e", 0.2947, 0.25, 0.9022]], "relaxed_in": "r²SCAN", "starting_structure": "a calculated one from the Alexandria database"}, "ground_state": {"method": "r²SCAN", "program": "dft", "energy_above_hull_meV_per_atom": 89, "magnetic_order": "none"}, "notes_on_the_results": {"notes": ["By Löwdin's projections in the DFT code, Au's d orbitals hold 9.66 electrons, and dxy + dx²−y² − (dxz + dyz)/2 − dz² is −0.02, with z along the axis of Vzz. These counts move charge from anions to cations, so they compare only between sites with like neighbours, and to about 0.03 electron. A positive imbalance makes Vzz more positive, but uneven p orbitals, which aren't counted, often outweigh it.", "The gradient at Au is less sure than the known error says. Those of linear gold(I) were 11 to 38% too small, and those of square-planar gold(III) up to 1.9 mm/s off, most of all where the measured one is near zero.", "At Cu1, Cu2, Zn and Al, a coarser mesh of k-points may change the gradient by up to a quarter, or by 0.04 × 10²¹ V/m² where it is small."]}, "run_times": {"this_property": ["r²SCAN single point with electric field gradients (10 atoms, 2,574 k-points): 73 s on 16 vCPUs (Intel Xeon).", "r²SCAN single point with electric field gradients on a coarser k-mesh as a check (10 atoms, 1,248 k-points): 2.1 min on 4 vCPUs (Intel Xeon).", "r²SCAN single point (10 atoms, 560 k-points): 24 s on 16 vCPUs (Intel Xeon).", "Together these used 34 vCPU-minutes."]}}